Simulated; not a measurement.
{"formula": "Rb3Ca2Cl7", "space_group": "I4/mmm", "property": "relaxed structure and formation energy", "method": {"name": "r²SCAN+rVV10", "program": "dft"}, "notes": ["A learned potential took the relaxation's first steps, and DFT finished it. No distortion of lower symmetry was looked for, except any that an order of spins or orbitals brings, so the crystal may be unstable against one.", "The hull is built from a list of measured and predicted phases of these elements, in the same method. Most of those were relaxed by a learned potential and then loosely by DFT, which in a few left the potential's cell as it was.", "A label such as Rb1 counts that element's sites, in the structure's order.", "The formation energy is relative to bcc Rb, fcc Ca and Cl₂ molecules.", "Our list of phases has no other structure of this formula, so none was compared.", "The relaxed crystal is itself among the listed phases, one from the Materials Project.", "The gap of a halide in r²SCAN+rVV10 is typically 25 to 35% too narrow, by our tests."], "structure": {"cell": {"a": 5.309, "c": 26.852}, "sites": [["Rb", "2a", 0, 0, 0], ["Rb", "4e", 0, 0, 0.1816], ["Ca", "4e", 0, 0, 0.3995], ["Cl", "2b", 0, 0, 0.5], ["Cl", "4e", 0, 0, 0.3003], ["Cl", "8g", 0, 0.5, 0.0963]], "relaxed_in": "r²SCAN+rVV10", "before_relaxation": {"source": "a calculated one from the Materials Project", "space_group": "I4/mmm", "cell": {"a": 5.357, "c": 27.177}, "sites": [["Rb", "2a", 0, 0, 0], ["Rb", "4e", 0, 0, 0.1827], ["Ca", "4e", 0, 0, 0.4001], ["Cl", "2b", 0, 0, 0.5], ["Cl", "4e", 0, 0, 0.3014], ["Cl", "8g", 0, 0.5, 0.0965]]}}, "values": {"formation_energy_eV_per_atom": -2.567, "energy_above_hull_meV_per_atom": 21, "cohesive_energy_eV_per_atom": 3.91, "band_gap_eV": 5.6, "gap_is_direct": false, "least_direct_gap_eV": 5.77, "density_g_per_cm3": 2.57, "volume_Å3_per_atom": 31.53, "magnetic_order": "none", "dimensions_of_bonding": 3, "is_polar": false, "nearest_neighbours_Å": {"Ca–Cl": 2.66, "Rb–Cl": 3.19}, "neighbours": {"Rb1": "12 Cl (8 at 3.71 and 4 at 3.75 Å) [RbCl₁₂ cuboctahedron]", "Rb2": "9 Cl (1 at 3.19, 4 at 3.51 and 4 at 3.79 Å)", "Ca": "6 Cl (5 at 2.66 and 1 at 2.70 Å) [CaCl₆ octahedron]", "Cl1": "2 Ca at 2.70 Å (180° apart) and 4 Rb at 3.75 Å", "Cl2": "1 Ca at 2.66 Å and 5 Rb (1 at 3.19 and 4 at 3.79 Å)", "Cl3": "2 Ca at 2.66 Å (175° apart) and 4 Rb (2 at 3.51 and 2 at 3.71 Å)"}, "lowest_mixture_of_other_formulas": [{"formula": "RbCaCl3", "space_group": "Pnma", "share_of_atoms": 0.694, "formation_energy_eV_per_atom": -2.646, "structure_is_from": "Alexandria"}, {"formula": "Rb4CaCl6", "space_group": "R-3c", "share_of_atoms": 0.306, "formation_energy_eV_per_atom": -2.455, "structure_is_from": "Alexandria"}], "energy_above_that_mixture_meV_per_atom": 21}, "notes_on_the_results": {"notes": ["Through its 6 Cl, Ca shares corners with 5 Ca (Ca–Cl–Ca 175 to 180°). That count leaves out Rb.", "No moments survive from a start with parallel spins.", "The band gap is indirect, from the zone-boundary point k = (0.5, 0.5, 0) to Γ. The least direct gap lies at Γ. Here k is in the reciprocal axes of the conventional cell."], "on_the_method": {"known_error": "On compounds with a large volume per atom in our tests, it missed measured formation enthalpies by 0.06 eV per atom and volumes by 1.7% on average. Its competing phases and elements may have used any of our builds. Put on one zero, their energies agreed within 0.13 meV per atom in nine of ten, but about one magnetic run in fifty ended in another state."}}, "run_times": {"relaxation_and_ground_state": ["r²SCAN+rVV10 single point (12 atoms, 25 k-points, spin-polarised): 20 s on 4 vCPUs (Intel Xeon).", "r²SCAN+rVV10 relaxation (12 atoms, 25 k-points, 6 steps): 34 s on 4 vCPUs (Intel Xeon).", "r²SCAN+rVV10 relaxation (12 atoms, 100 k-points, 2 steps): 6 s on 16 vCPUs (Intel Xeon).", "r²SCAN+rVV10 single point with band energies, 2 runs (12 atoms, 25 k-points): 19 s (bands at 7 k-points) and 33 s (bands at 30 k-points) on 4 vCPUs (Intel Xeon).", "Together these used 8.7 vCPU-minutes."]}}